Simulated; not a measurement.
{"formula": "Ba2LaNbO6", "space_group": "C2/m", "property": "point defect", "of": {"defect": "Mg on La's site"}, "method": {"name": "r²SCAN supercell at one k-point, searched from several starting structures in PBEsol, relaxed in VASP, given its energies by single points in our DFT code, corrected for its size, and set against HSE06's band edges", "program": "VASP 6.6.1 for the supercells' structures, with our DFT code for their energies, our DFT code for the band edges and the permittivity, and pydefect 0.10.1 for the correction", "known_error": "Twenty-four acceptors' levels were 0.26 eV from measured ones on average, and mostly too deep; formation energies were 0.5 eV off for Schottky and Frenkel pairs, nearly all in halides, and a like calculation of neutral oxygen vacancies was 0.8 eV off. All those tests but the oxygen vacancies' had VASP's energies for the supercells, and not our DFT code's. The cells weren't relaxed again in our DFT code, which would usually change the energies only slightly."}, "notes": ["Charges from +3 to −1 were calculated, in a supercell of 60 atoms whose images lie 10.5 Å apart. There, at one mean-value k-point, away from Γ, VASP relaxed 22 defect structures with PBEsol, and then, with r²SCAN, the best at each charge that the defect held. A relaxation stops, often at its first step in the second functional, once it is predicted to gain under 4 meV more in the first or 8 meV in the second, and that gain is counted. One that runs out of steps may have up to 50 meV left. The size correction (after Kumagai and Oba) uses a static permittivity of 35 to 61 by axis.", "The remaining notes are on the crystal's structure and ground state.", "In a wide-gap oxide of Ti, V, Nb, Ta, Mo or W, the gap in r²SCAN is typically 0 to 15% below the measured edge of absorption, by our tests."], "values": {"host_band_gap_eV": 4.58, "stable_charges": null, "transition_levels": [{"charges": "+3/+2", "above_valence_band_eV": null, "below_conduction_band_eV": null}, {"charges": "+2/-1", "above_valence_band_eV": null, "below_conduction_band_eV": null}], "formation_energy_with_fermi_level_at_valence_band_top_eV": {"+3": null, "+2": null, "+1": null, "0": 2.03, "-1": 3.08}, "formation_energy_with_fermi_level_in_mid_gap_eV": 0.79, "growth_for_these_energies": {"favours_the_defect": "most", "chemical_potentials_from_elements_at_0_K_eV": {"Mg": -5.24, "La": -7.59}, "in_equilibrium_with": ["O₂ gas at 1000 K and 1 bar", "solid BaLa₂O₄ from the Materials Project", "solid Ba₆Nb₂O₁₁ (structure by analogy)", "solid Ba₃MgNb₂O₉ from the Materials Project"]}, "unpaired_electrons": {"+3": null, "+2": null, "-1": 0}}, "structure": {"cell": {"a": 10.529, "b": 6.092, "c": 6.171, "beta": 125.13}, "sites": [["Ba", "4i", 0.2478, 0, 0.7407], ["La", "2a", 0, 0, 0], ["Nb", "2d", 0, 0.5, 0.5], ["O", "4i", 0.2738, 0, 0.2012], ["O", "8j", 0.0402, 0.2687, 0.3152]], "relaxed_in": "r²SCAN", "starting_structure": "a measured one from the Crystallography Open Database"}, "ground_state": {"method": "r²SCAN", "program": "our DFT code", "energy_above_hull_meV_per_atom": 0, "magnetic_order": "none"}, "notes_on_the_results": {"notes": ["Aligned by the mean electrostatic potential, HSE06's valence-band top lies 0.72 eV below r²SCAN's, and its conduction-band bottom 0.29 eV above r²SCAN's, whose gap is 3.58 eV with the supercell's settings. Unless it is said below, a deep level stays put while those edges move, so its depth changes by that edge's shift.", "The formation energies and levels are from single points in our DFT code with r²SCAN, at the same k-point, on the structures that VASP relaxed: the perfect cell's and the defect's at charges of +3, +2, +1, 0 and −1. The elements' energies are our DFT code's too, as the chemical potentials are. The structures, the spins, the orbitals that decide which states count and the relaxation that follows a capture are VASP's. So are r²SCAN's own gap and band edges above, and the energy by which the perfect crystal traps a carrier, which therefore compares only roughly with the energies here.", "At a charge of −1, it has 6 O at 2.23 Å, where La had 6 O at 2.39 Å. At a charge of +2, with one unpaired electron and 77% of the atoms' spin on two O, it has 5 O at 2.04 to 2.16 Å, where La had 6 O at 2.39 Å (of which 1 O is now 2.87 Å away), and lies 0.3 Å off the site, and one O atom has moved 0.9 Å off its site, and two O have formed a bond of 1.51 Å. At a charge of +3, with four unpaired electrons and 64% of the atoms' spin on four O, it has 6 O at 2.06 to 2.23 Å, where La had 6 O at 2.39 Å.", "The following capture's numbers are only for information, and aren't settled, since its level may in truth be shallow. At a charge of 0 the defect can capture an electron from the conduction-band bottom, which frees 3.53 eV. The atoms then move, by 3.4 amu^½ Å in mass-weighted distance, and give 0.98 eV to phonons, so the emission peaks at 2.54 eV. Of that relaxation, 0.38 eV is the correction for the cell's size, mostly for the ions' polarisation beyond it. The motion and its forces are only those within the cell. By the forces that set off that motion, the phonons' mean energy is 46 meV, and so the Huang–Rhys factor is 22. That makes the band 0.50 eV wide at half its height in the cold, and 0.59 eV at 300 K. The two states' parabolas cross 1.6 eV up, which is the classical barrier to capture without light. Any error in HSE06's gap passes into these energies. This capture is at the level (0/−1), 1.05 eV above the valence-band top and 3.53 eV below the conduction-band bottom. That isn't among the levels above, since the state at a charge of 0 misses being stable by 0.19 eV where it comes nearest. In that state, with one unpaired electron and 51% of the atoms' spin on one O, it has 6 O at 2.16 to 2.27 Å, where La had 6 O at 2.39 Å.", "O₂ is taken as no richer than at 1000 K and 1 bar, and all else is at 0 K. With the Fermi level near enough to the valence-band top, or less than 1.50 eV below the conduction-band bottom, its energy is below zero, so it would form until it had pushed the Fermi level back.", "The size correction reaches 1.6 eV, so the energy at a charge of +3 is less sure. By this method, the last hole at a charge of +3 is bound hardly more deeply, if at all, than one that traps itself in the perfect crystal, which gains 0.68 eV with its self-interaction avoided. So it may belong or pass to the host, and that charge may not be stable. Each charge's spin was chosen at a k-point that splits degenerate levels, and in PBEsol unless another came close there, so a higher one may be the true one. Only the nearest neighbours are listed, so longer bonds may be left out. In such a compound of Nb, HSE06's gap may be too wide as well as too narrow, and the levels' depths err with it. The edges' error also passes into the formation energies of charged states, and of those with a shallow or localised carrier.", "With two or more holes, this defect may have a lower structure than the search found, since two O atoms can then bond, and not every pair was tried. So the values that this is likeliest to change aren't given, and the others are for the structures that were found.", "At one or more charges, the potentials at the distant atoms, on which the correction for the supercell's size is aligned, disagree among themselves. So that correction is unusually uncertain there, and the values that it's likeliest to spoil aren't given."]}, "run_times": {"this_property": ["Our DFT code, r²SCAN single point (10 atoms, 60 k-points): 10 s on 4 vCPUs (Intel Xeon).", "Our DFT code, HSE06 single point with band energies (10 atoms, 3×3×3 k-mesh, bands at 6 k-points): 24 s on 16 vCPUs (AMD EPYC).", "Our DFT code, r²SCAN single point with band energies (10 atoms, 5×5×5 k-mesh, bands at 4 k-points): 19 s on 4 vCPUs (Intel Xeon).", "Our DFT code, r²SCAN DFPT Γ-point phonons, permittivity and Born charges with their ground state (10 atoms, 60 k-points, further k-points of its own for the field's response): 18 s on 16 vCPUs (AMD EPYC).", "pydefect, finite-size charge corrections, 27 runs: 2 to 3 s each on 4 vCPUs, summing to 62 s.", "Our DFT code, r²SCAN single point, 6 runs (60 atoms, 1 k-point): from 36 s to 2.4 min (spin-polarised, charged cell) on 4 vCPUs (Intel Xeon), summing to 9.0 min.", "Its runs, timed or not, include those on the perfect crystal, and any on an element, but not those behind its hull of competing phases."]}}